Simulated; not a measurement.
{"formula": "La4SiAs2Se", "space_group": "P2/m", "property": "vacancy", "of": {"defect": "As vacancy", "site": ["As", "1g", 0.5, 0, 0.5], "charge": 0}, "method": {"name": "r²SCAN+rVV10 supercell, relaxed in a fixed cell", "program": "dft", "known_error": "In 25 pure metals the vacancy's energy was 0.3 eV from the measured one on average and up to 1.1 eV off; no alloy or metallic compound was checked, and of magnetic compounds only two oxides, whose O vacancies were 0.3 and 0.9 eV too high."}, "notes": ["It is in a supercell of 48 atoms that repeats every 11.5 Å.", "Its cell was run without spin, so no moment was looked for.", "In the compound the chemical potential of As is at most its element's, and wherever it is lower, the vacancy costs less by as much.", "An element's sites are numbered in the order in which the structure lists them."], "values": {"formation_energy_with_its_atom_put_in_its_element_eV": 3.64, "the_same_with_no_atom_moved_eV": 3.9, "element_as": "grey As (space group R-3m)", "change_of_net_moment_muB": null}, "structure": {"cell": {"a": 7.561, "b": 4.352, "c": 7.564, "beta": 109.29}, "sites": [["La", "2m", 0.2546, 0, 0.7575], ["La", "2n", 0.2514, 0.5, 0.2478], ["Si", "1a", 0, 0, 0], ["As", "1e", 0.5, 0.5, 0], ["As", "1g", 0.5, 0, 0.5], ["Se", "1f", 0, 0.5, 0.5]], "relaxed_in": "r²SCAN+rVV10", "starting_structure": "a calculated one from the Alexandria database"}, "ground_state": {"method": "r²SCAN+rVV10", "program": "dft", "energy_above_hull_meV_per_atom": 42, "magnetic_order": "none"}, "notes_on_the_results": {"notes": ["Of the sites that DFT relaxed, the cheapest is As2.", "Relaxing moves the nearest atoms: 6 La by 0.12 Å outwards.", "A learned potential (PET-OMat) gave DFT its first guesses, and found no other low minimum by pushing the atoms around this vacancy. Also relaxed: As1, 0.45 eV higher (its largest move is La's 0.05 Å). That comparison is only on the relaxation's coarser k-points."]}, "run_times": {"this_property": ["The learned potential PET-OMat, relaxations of a supercell with a vacancy (47 atoms, 2 defect positions): 27 s on 16 vCPUs (AMD EPYC).", "r²SCAN+rVV10 relaxation in a fixed cell, 3 runs (18 k-points): from 43 s (47 atoms, 4 steps) to 82 s (47 atoms, 5 steps) on 16 vCPUs, summing to 3.1 min.", "r²SCAN+rVV10 single point, 4 runs: from 43 s (8 atoms, 720 k-points) to 4.7 min (47 atoms, 120 k-points) on 16 vCPUs, summing to 7.3 min.", "r²SCAN+rVV10 single point (8 atoms, 108 k-points): 19 s on 4 vCPUs (Intel Xeon).", "Together these used 2.9 vCPU-hours.", "Its runs, timed or not, include those on the perfect crystal, but not any shared ones behind its element's energy."]}}